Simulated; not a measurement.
{"formula": "RhPt4", "space_group": "R-3m", "property": "orbital make-up of the electronic states", "method": {"name": "r²SCAN, with Löwdin's projections of the states", "program": "our DFT code", "known_error": "In our tests on 61 crystals, our DFT code and VASP agreed within 0.05 eV on a centre and 1 point on a share nine times in ten, but another choice of orbitals often changes a share by 10 to 60% of itself, and typically moves a centre by 0.1 eV, or by 0.3 for an early metal's d and 0.7 for a metal's p."}, "notes": ["Our DFT code projects the states on free atoms' orbitals, made orthogonal by Löwdin's method, and our own script averages over energy, so counts and shares are approximate.", "A shell's centre is the mean energy of the middle 80% of its filled states, over all its element's atoms, and its marks are the means around their 10% and 90% points. Its count includes its share of the bonds, so a formally empty shell has one too.", "Energies are from the Fermi level, and states are counted down to −12 eV. A shell may have gaps between its marks, so its centre is a mean and needn't be a level. Weight in a distant band can pull a mark far out, and the centre too.", "Densities of states are of both spins, and are converged to about 5%, except beside narrow peaks and in dips. Those at the Fermi level are averaged over about 0.1 eV, so beside a steep edge they take in its tail.", "The rest of the states lies in shells that aren't named, such as most elements' outer s, or in no orbital, as between the atoms. Most metals' empty p shells aren't projected on, so their neighbours' counts and shares take in part of that weight.", "These states are calculated without spin–orbit coupling, which would split Pt 5d.", "The remaining notes are on the crystal's structure and ground state.", "Another structure of this formula, one from Alexandria in space group I4/m, lies 10 meV per atom below the crystal.", "The magnetic orders were compared without spin–orbit coupling, which is strong on Rh, and can change which is lowest.", "r²SCAN can give a metal moments that are too large, or that the real one lacks, and can choose the wrong order."], "caution": "The crystal's structure or ground state is in some doubt; see the notes after the results.", "structure": {"cell": {"a": 2.766, "c": 34.095}, "sites": [["Rh", "3a", 0, 0, 0], ["Pt", "6c", 0, 0, 0.2006], ["Pt", "6c", 0, 0, 0.398]], "relaxed_in": "r²SCAN", "starting_structure": "a calculated one from the Alexandria database"}, "values": {"filled_shells": {"Rh 4d": {"electrons_per_atom": 8.1, "centre_eV": -2.84, "lower_mark_eV": -5.6, "upper_mark_eV": -0.5}, "Pt 5d": {"electrons_per_atom": 8.9, "centre_eV": -3.49, "lower_mark_eV": -6.2, "upper_mark_eV": -0.7}}, "states_at_the_fermi_level_per_eV_per_atom": 1.26, "mean_states_per_eV_per_atom_in_ranges_from_the_fermi_level": {"−1.5 to 0 eV": 1.28, "−0.3 to 0 eV": 1.54, "0 to 0.3 eV": 1.22, "0 to 1.5 eV": 0.67}, "shares_at_the_fermi_level_percent": {"Pt 5d": 74, "Rh 4d": 22, "the rest": 4}, "states_at_the_fermi_level_per_eV_per_atom_of_its_element": {"Rh 4d": 1.38, "Pt 5d": 1.16}}, "ground_state": {"method": "r²SCAN", "program": "our DFT code", "energy_above_hull_meV_per_atom": 10, "magnetic_order": "antiferromagnetic", "kind_of_order_is_decided_in_this_method": false}, "notes_on_the_results": {"notes": ["Within 1.5 eV of the Fermi level the density of states, per eV and atom and averaged over about 0.1 eV, is highest (1.63) at −0.20 eV. Within 1.5 eV of the Fermi level it is lowest (0.27) at the upper end of that range.", "The remaining notes are on the crystal's structure and ground state.", "The magnetic order is undecided, since the lowest states are too close to rank with confidence."]}, "run_times": {"this_property": ["Our DFT code, r²SCAN single point with density of states (10 atoms, 15×15×15 k-mesh, 27×27×27 k-mesh for the density of states, spin-polarised): 3.7 min on 16 vCPUs (Intel Xeon)."]}}